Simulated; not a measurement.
{"material": "Pt(111) on Sr-ended SrHfO₃(010) (orthorhombic perovskite structure)", "family": "metal films on oxides and halides", "design": {"metal": "Pt(111)", "substrate": "SrHfO3(010):Sr"}, "interface": "Pt(111) on Sr-ended SrHfO₃(010) (orthorhombic perovskite structure)", "metal_structure": "fcc", "model": "A clean film on a clean face, at 0 K. It is strained to a common cell with at least six of its atoms to a layer, and never to a smaller one or a multiple of that, even where the two lattices match, so it usually meets the face at many different sites. The work of adhesion is the work to part them, or twice the metal's surface energy if that is less. The contact angle follows from it by the Young–Dupré equation.", "method": "r²SCAN+rVV10 with PAW at 450 eV, in the DFT code. The learned potential PET-MAD searched for the face's reconstruction and the film's placing, and DFT relaxed the lowest that it found, with the ceramic's lower half held and the film's outer layers rigid. There is no dipole correction. Each material's crystal and surface energy, and an insulator's band edges, were calculated once beforehand, and aren't among this design's timed runs.", "check_against_measurements": {"summary": "The work of adhesion was compared with published wetting, mostly read at second hand (Harding 1970, Ogino 1973, Li 1992, Gladkikh 2015, and others). Nearly all is of liquid drops, whose works were divided by 0.78, the median ratio of the liquids' measured tensions to the calculated surface energies. On 46 pairs, changes were 0.73 J/m² off, against 0.84 for predicting none, but changes of substrate alone were no better than predicting none, and Fe, Co and Ni on silica came out about 1 J/m² too low. So the least change is supported only for a change of metal. A single contact angle, fitted to all pairs, does better, at 0.60. Pairs that reacted in the laboratory were left out, though some are allowed here, such as Ti on MgO. The angle was not scored, and the height and the barrier are unchecked. Three pairs that were found later, on Y₂O₃ and BaTiO₃, were missed by 0.4 to 0.6 J/m², and leave those figures nearly as they are. Only 16 of the listed crystals were compared, so the rest are unchecked, as are films of Sb, Bi and compounds.", "properties": {"work of adhesion": {"bar": "missed, with an error in a change of 0.73 J/m² where at most 0.45 was allowed, and 73% of signs right where 80% were needed", "least_change_taken_as_resolved": "0.8 J/m²"}}, "failed": {"a work of adhesion's change between two substrates": "an error in a change of 0.68 J/m², against a bar of 0.45 and 0.60 for predicting no change"}}, "warnings": ["This face's ending names its highest atoms, or an ionic crystal's highest cation, which needn't make up its whole outer plane."], "work_of_adhesion_J_per_m2": 1.09, "work_to_part_J_per_m2": 1.09, "work_to_part_before_sides_relax_J_per_m2": 1.64, "work_to_part_by_PET_MAD_J_per_m2": 0.83, "given_back_as_sides_relax_J_per_m2": {"film": 0.44, "ceramic": 0.12}, "contact_angle_degrees": 119, "metal_surface_energy_J_per_m2": 2.1, "ceramic_surface_energy_mean_of_both_faces_J_per_m2": 1.52, "first_layer_above_highest_ceramic_atom_angstrom": 2.47, "first_layer_to_nearest_ceramic_atom": {"Pt–Sr": {"least_angstrom": 2.91, "mean_angstrom": 3.17, "film_atoms": 15, "film_atoms_near_the_least": 12, "near_means_within_angstrom": 0.35}, "Pt–O": {"least_angstrom": 2.14, "mean_angstrom": 3.05, "film_atoms": 15, "film_atoms_near_the_least": 4, "near_means_within_angstrom": 0.35}, "Pt–Hf": {"least_angstrom": 4.1, "mean_angstrom": 4.87, "film_atoms": 15, "film_atoms_near_the_least": 4, "near_means_within_angstrom": 0.35}}, "in_the_top_angstrom_of_a_cell_of_the_bare_face": "2 O and 2 Sr", "area_angstrom2": 99.8, "film_principal_strains": [0.018, -0.0207], "angle_as_laid_between_film_shortest_in_plane_bond_and_face_shortest_repeat_degrees": 15.9, "k_mesh": [3, 2, 1], "electron_barrier_with_HSE06_edges_eV": 3.34, "ceramic_HSE06_gap_on_its_mesh_eV": 5.88, "barrier_range_over_the_middle_atoms_eV": 0.76, "barrier_definition": "The bulk's HSE06 conduction edge, lined up on the electrostatic potential at the slab's middle atoms, less the slab's r²SCAN+rVV10 Fermi level. The range is the span of those atoms' line-ups. That span is between single sites of a thin, relaxed slab, and isn't the mean's error. In 173 test designs the innermost atoms alone moved the mean by at most about 0.25 eV.", "bulk_HSE06_and_r2SCAN_edges_seconds_on_16_CPUs": 79, "crystals": ["SrHfO₃ is indexed in Pnma, with a = 5.781 Å, b = 8.139 Å, c = 5.754 Å, as DFT relaxed it. It started from the Materials Project's entry mp-3378, which PET-MAD relaxed first."], "structure_relaxed_by_PET_MAD": {"cell_angstrom": [[5.754, 5.781, 0.0], [-11.507, 5.781, 0.0], [0.0, 0.0, 26.858]], "elements": ["Sr", "Sr", "Sr", "Sr", "Sr", "Sr", "O", "O", "O", "O", "O", "O", "O", "O", "O", "O", "O", "O", "Hf", "Hf", "Hf", "Hf", "Hf", "Hf", "O", "O", "O", "O", "O", "O", "Sr", "Sr", "Sr", "Sr", "Sr", "Sr", "O", "O", "O", "O", "O", "O", "O", "O", "O", "O", "O", "O", "Hf", "Hf", "Hf", "Hf", "Hf", "Hf", "O", "O", "O", "O", "O", "O", "Pt", "Pt", "Pt", "Pt", "Pt", "Pt", "Pt", "Pt", "Pt", "Pt", "Pt", "Pt", "Pt", "Pt", "Pt", "Pt", "Pt", "Pt", "Pt", "Pt", "Pt", "Pt", "Pt", "Pt", "Pt", "Pt", "Pt", "Pt", "Pt", "Pt", "Pt", "Pt", "Pt", "Pt", "Pt", "Pt", "Pt", "Pt", "Pt", "Pt", "Pt", "Pt", "Pt", "Pt", "Pt", "Pt", "Pt", "Pt", "Pt", "Pt", "Pt", "Pt", "Pt", "Pt", "Pt", "Pt", "Pt", "Pt", "Pt", "Pt"], "positions_angstrom": [[0.068, 5.773, 11.694], [-5.839, 5.938, 11.745], [-0.119, 0.193, 11.648], [-2.857, 2.977, 11.734], [-2.793, 8.761, 11.656], [2.914, 3.059, 11.727], [-0.39, 2.867, 11.753], [-0.194, 8.412, 11.889], [-6.003, 8.726, 11.872], [-2.47, 5.702, 11.879], [-8.46, 5.7, 11.888], [3.145, 5.679, 11.749], [1.669, 7.442, 9.953], [-4.121, 7.415, 10.049], [1.65, 1.662, 10.023], [-4.522, 4.539, 10.096], [-4.531, 10.333, 9.969], [1.236, 4.526, 9.941], [-2.874, 5.768, 9.845], [-8.667, 5.796, 9.837], [2.879, 5.771, 9.785], [-5.719, 2.862, 9.838], [-5.742, 8.689, 9.824], [-0.012, 2.892, 9.8], [-1.224, 1.227, 9.477], [-1.262, 7.049, 9.521], [-6.984, 7.017, 9.623], [-1.652, 4.156, 9.481], [-7.377, 4.14, 9.627], [4.124, 4.11, 9.5], [-2.844, 2.738, 7.725], [-2.844, 8.519, 7.725], [-8.598, 8.519, 7.725], [-0.032, 5.629, 7.725], [-5.786, 5.629, 7.725], [-5.786, 11.41, 7.725], [2.471, 5.868, 7.725], [-3.282, 5.868, 7.725], [-9.036, 5.868, 7.725], [-5.348, 2.977, 7.725], [-5.348, 8.758, 7.725], [0.405, 2.977, 7.725], [-1.515, 4.258, 6.043], [-7.269, 4.258, 6.043], [-7.269, 10.039, 6.043], [-1.362, 1.368, 6.042], [-1.362, 7.149, 6.042], [-7.115, 7.149, 6.042], [-5.697, 2.867, 5.801], [-5.697, 8.648, 5.801], [0.056, 2.867, 5.801], [-2.933, 5.758, 5.801], [-8.687, 5.758, 5.801], [2.821, 5.758, 5.801], [-4.426, 4.439, 5.5], [-4.426, 10.22, 5.5], [1.328, 4.439, 5.5], [1.549, 7.33, 5.503], [-4.205, 7.33, 5.503], [-9.958, 7.33, 5.503], [-2.915, 8.708, 14.573], [-0.894, 10.558, 14.57], [-3.506, 11.348, 13.898], [-6.336, 12.171, 14.593], [-8.988, 12.863, 14.502], [-0.238, 7.973, 14.016], [1.024, 12.485, 14.549], [-1.663, 13.249, 14.605], [-4.327, 13.981, 14.537], [-7.005, 14.807, 14.496], [1.77, 9.79, 14.552], [-5.564, 9.364, 13.903], [-8.166, 10.178, 14.569], [-5.068, 16.677, 14.591], [3.616, 11.759, 14.022], [-1.478, 7.267, 16.36], [0.331, 9.254, 16.804], [-2.302, 10.022, 16.885], [-4.804, 10.635, 16.102], [-7.671, 11.598, 16.885], [-10.398, 12.39, 16.829], [2.301, 11.24, 16.803], [-0.419, 12.003, 16.853], [-3.147, 12.687, 16.809], [-5.759, 13.508, 16.879], [-8.457, 14.305, 16.796], [-4.211, 8.109, 16.884], [-1.105, 14.749, 16.807], [-3.839, 15.436, 16.85], [-6.561, 16.24, 16.823], [-0.352, 6.158, 19.092], [1.566, 8.084, 19.092], [-1.119, 8.855, 19.092], [-3.804, 9.626, 19.092], [-6.489, 10.397, 19.092], [-9.174, 11.168, 19.092], [3.484, 10.012, 19.092], [0.799, 10.782, 19.092], [-1.886, 11.553, 19.092], [-4.571, 12.324, 19.092], [-7.256, 13.095, 19.092], [2.717, 12.709, 19.092], [0.032, 13.48, 19.092], [-2.653, 14.251, 19.092], [-5.338, 15.022, 19.092], [-2.653, 8.47, 21.358], [-0.736, 10.397, 21.358], [-3.421, 11.168, 21.358], [-6.106, 11.939, 21.358], [-8.791, 12.709, 21.358], [0.032, 7.699, 21.358], [1.182, 12.324, 21.358], [-1.503, 13.095, 21.358], [-4.188, 13.866, 21.358], [-6.873, 14.636, 21.358], [1.95, 9.626, 21.358], [-5.338, 9.241, 21.358], [-8.024, 10.012, 21.358], [-4.955, 16.563, 21.358], [3.868, 11.553, 21.358]]}, "structure_relaxed_by_DFT": {"cell_angstrom": [[5.754, 5.781, 0.0], [-11.507, 5.781, 0.0], [0.0, 0.0, 26.858]], "elements": ["Sr", "Sr", "Sr", "Sr", "Sr", "Sr", "O", "O", "O", "O", "O", "O", "O", "O", "O", "O", "O", "O", "Hf", "Hf", "Hf", "Hf", "Hf", "Hf", "O", "O", "O", "O", "O", "O", "Sr", "Sr", "Sr", "Sr", "Sr", "Sr", "O", "O", "O", "O", "O", "O", "O", "O", "O", "O", "O", "O", "Hf", "Hf", "Hf", "Hf", "Hf", "Hf", "O", "O", "O", "O", "O", "O", "Pt", "Pt", "Pt", "Pt", "Pt", "Pt", "Pt", "Pt", "Pt", "Pt", "Pt", "Pt", "Pt", "Pt", "Pt", "Pt", "Pt", "Pt", "Pt", "Pt", "Pt", "Pt", "Pt", "Pt", "Pt", "Pt", "Pt", "Pt", "Pt", "Pt", "Pt", "Pt", "Pt", "Pt", "Pt", "Pt", "Pt", "Pt", "Pt", "Pt", "Pt", "Pt", "Pt", "Pt", "Pt", "Pt", "Pt", "Pt", "Pt", "Pt", "Pt", "Pt", "Pt", "Pt", "Pt", "Pt", "Pt", "Pt", "Pt", "Pt"], "positions_angstrom": [[0.06, 5.8, 11.647], [-5.841, 5.949, 11.722], [-0.102, 0.195, 11.612], [-2.854, 2.98, 11.702], [-2.77, 8.748, 11.621], [2.916, 3.088, 11.689], [-0.398, 2.861, 11.75], [-0.199, 8.385, 11.886], [-5.998, 8.723, 11.866], [-2.446, 5.714, 11.878], [-8.442, 5.662, 11.88], [3.163, 5.701, 11.738], [1.664, 7.434, 9.946], [-4.134, 7.397, 10.052], [1.639, 1.646, 10.04], [-4.505, 4.527, 10.115], [-4.51, 10.315, 9.972], [1.258, 4.513, 9.947], [-2.873, 5.768, 9.827], [-8.664, 5.794, 9.813], [2.886, 5.779, 9.769], [-5.71, 2.866, 9.817], [-5.733, 8.689, 9.798], [-0.006, 2.896, 9.791], [-1.228, 1.239, 9.469], [-1.271, 7.061, 9.534], [-6.995, 7.03, 9.628], [-1.64, 4.163, 9.491], [-7.353, 4.156, 9.622], [4.139, 4.121, 9.508], [-2.844, 2.738, 7.725], [-2.844, 8.519, 7.725], [-8.598, 8.519, 7.725], [-0.032, 5.629, 7.725], [-5.786, 5.629, 7.725], [-5.786, 11.41, 7.725], [2.471, 5.868, 7.725], [-3.282, 5.868, 7.725], [-9.036, 5.868, 7.725], [-5.348, 2.977, 7.725], [-5.348, 8.758, 7.725], [0.405, 2.977, 7.725], [-1.515, 4.258, 6.043], [-7.269, 4.258, 6.043], [-7.269, 10.039, 6.043], [-1.362, 1.368, 6.042], [-1.362, 7.149, 6.042], [-7.115, 7.149, 6.042], [-5.697, 2.867, 5.801], [-5.697, 8.648, 5.801], [0.056, 2.867, 5.801], [-2.933, 5.758, 5.801], [-8.687, 5.758, 5.801], [2.821, 5.758, 5.801], [-4.426, 4.439, 5.5], [-4.426, 10.22, 5.5], [1.328, 4.439, 5.5], [1.549, 7.33, 5.503], [-4.205, 7.33, 5.503], [-9.958, 7.33, 5.503], [-2.868, 8.65, 14.524], [-0.858, 10.515, 14.528], [-3.505, 11.295, 13.859], [-6.276, 12.126, 14.528], [-8.939, 12.822, 14.445], [-0.194, 7.928, 14.029], [1.053, 12.447, 14.51], [-1.626, 13.208, 14.562], [-4.275, 13.952, 14.485], [-6.96, 14.775, 14.423], [1.817, 9.75, 14.498], [-5.516, 9.356, 13.853], [-8.127, 10.142, 14.514], [-5.044, 16.658, 14.528], [3.658, 11.737, 14.024], [-1.482, 7.266, 16.387], [0.344, 9.243, 16.727], [-2.306, 10.017, 16.787], [-4.812, 10.627, 16.082], [-7.674, 11.605, 16.792], [-10.388, 12.386, 16.734], [2.306, 11.227, 16.726], [-0.424, 11.997, 16.769], [-3.164, 12.686, 16.729], [-5.771, 13.519, 16.785], [-8.448, 14.296, 16.711], [-4.219, 8.106, 16.788], [-1.112, 14.754, 16.73], [-3.849, 15.444, 16.772], [-6.559, 16.232, 16.724], [-0.383, 6.177, 18.986], [1.535, 8.104, 18.986], [-1.15, 8.875, 18.986], [-3.835, 9.646, 18.986], [-6.52, 10.416, 18.986], [-9.205, 11.187, 18.986], [3.453, 10.031, 18.986], [0.768, 10.802, 18.986], [-1.917, 11.572, 18.986], [-4.602, 12.343, 18.986], [-7.287, 13.114, 18.986], [2.686, 12.729, 18.986], [0.001, 13.5, 18.986], [-2.684, 14.27, 18.986], [-5.369, 15.041, 18.986], [-2.684, 8.489, 21.253], [-0.766, 10.416, 21.253], [-3.451, 11.187, 21.253], [-6.136, 11.958, 21.253], [-8.821, 12.729, 21.253], [0.001, 7.718, 21.253], [1.152, 12.343, 21.253], [-1.533, 13.114, 21.253], [-4.218, 13.885, 21.253], [-6.904, 14.656, 21.253], [1.919, 9.646, 21.253], [-5.369, 9.26, 21.253], [-8.054, 10.031, 21.253], [-4.986, 16.583, 21.253], [3.837, 11.572, 21.253]]}, "run_times": ["search of a film's placings with PET-MAD (120 atoms): 67 s on 16 vCPUs (Intel Xeon).", "r²SCAN+rVV10 relaxation of a slab, 5 runs (60 to 120 atoms): 50 to 600 s each on 16 vCPUs (AMD EPYC, Intel Xeon).", "r²SCAN+rVV10 levels of a slab (120 atoms): 245 s on 16 vCPUs (Intel Xeon)."]}